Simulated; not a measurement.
{"formula": "MgRh2Sb", "space_group": "I4/mmm", "property": "optical response and colour of a metal", "method": {"name": "r²SCAN", "program": "dft", "known_error": "In our tests on 21 metals, its reflectance near 633 nm missed the measured one by 4 percentage points in the median, but by 19 to 28 in copper, TiN and AuAl₂, and in an earlier test by 38 in VN."}, "notes": ["The spectrum is that of independent particles, without local fields or spin–orbit coupling. The free electrons' damping isn't calculated, but taken as 0.1 eV. The transitions between bands are smeared by 0.1 eV, and their lifetimes, which would smooth peaks and dips, are left out.", "A reflectance is a flat surface's at normal incidence, and the colour is that of its mirror reflection in daylight. They and ε are means over polarisations. The film is free-standing and has that mean ε, and the sunlight is AM1.5G. The sphere is far smaller than the wavelength, and a value for a range is a mean over photon energy. The dip is the lowest clear local minimum from 390 to 750 nm, and its place is only rough.", "The lowest plasmon is taken as the first energy at which ε₁ rises through zero with an ε₂ under 2, or under 5 if that zero is sharp. The strongest peak of energy loss can lie far higher. Over 8 eV ε₁ often grazes zero, so the plasmon can be many eV wide, and another zero could have counted. Its energy hasn't been tested against measurement."], "values": {"unscreened_plasma_energy_of_free_electrons_eV": 5.42, "least_unscreened_plasma_energy_over_polarisations_eV": 3.86, "polarisation_of_plasmon_and_onset": "along c", "lowest_plasmon_eV": 16.94, "interband_onset_eV": null, "reflectance_percent": {"450 nm": 46, "550 nm": 45, "633 nm": 48, "650 nm": 48}, "permittivity_at_633_nm": {"ε1": 3.1, "ε2": 15}, "dip_in_reflectance": {"wavelength_nm": 510, "reflectance_percent": 43}, "interband_ε2": {"0.5 eV": 16, "0.75 eV": 21, "1 eV": 20, "1.25 eV": 16, "1.5 eV": 12, "2 eV": 14, "3 eV": 13, "5 eV": 6.0}, "colour_CIELAB": {"L*": 73, "a*": 4, "b*": 0, "C*": 4}, "sunlight_absorbed_by_an_opaque_piece_percent": 45, "daylight_through_a_10_nm_film_percent": 32, "width_of_hyperbolic_range_eV": 0.0, "absorption_of_a_small_sphere_in_water_um2_per_um3": {"400 to 700 nm": 16, "700 to 1350 nm": 6.5}, "mean_interband_ε2_from_800_to_2500_nm": 18}, "structure": {"cell": {"a": 4.238, "c": 6.968}, "sites": [["Mg", "2a", 0, 0, 0], ["Rh", "4d", 0, 0.5, 0.25], ["Sb", "2b", 0, 0, 0.5]], "relaxed_in": "r²SCAN", "starting_structure": "a calculated one from the Alexandria database"}, "ground_state": {"method": "r²SCAN", "program": "dft", "energy_above_hull_meV_per_atom": 45, "magnetic_order": "none"}, "notes_on_the_results": {"notes": ["The free electrons' plasma energy is 5.42 eV (3.9 across c and 7.6 along c). The plasmon is given for light polarised along c, where the crystal conducts best. That polarisation's ε₁ first rises through zero at 2.30 eV, but with an ε₂ of 9.7 that is too damped to count as a plasmon. The lowest zero that is sharp, or has little loss, is the plasmon at 16.94 eV.", "Up to 8 eV, the mean ε₂ of the transitions between bands has local peaks of 22 at 0.9 eV, 16 at 2.8 eV and 10 at 4.6 eV. For light polarised along c, the ε₂ of the transitions between bands is already over 1 at 0.3 eV, the lowest energy that is looked at, so no onset is given. A clear window, in which it stays under 1 just above the plasmon, is looked for only where the plasmon lies under 5 eV.", "At 633 nm, by axis, ε is 6.7 + 16i across c and −4.2 + 11i along c. Depending on the polarisation, it reflects 45% across c and 53% along c, a contrast of 8 points.", "Between 0.5 and 5 eV, a small sphere of it in water absorbs with its most prominent peak at 4.92 eV, where its cross-section for each volume is 65 μm² per μm³ and ε is −0.54 + 4.4i for the polarisation that absorbs most. The sphere's plasmon needs ε₁ near −3.5 and a small ε₂.", "From 3.54 eV to 4.77 eV, ε₁ is negative for one polarisation and positive for another, and that is the widest of several such stretches. But to count as hyperbolic it has to be larger in size than ε₂ in both, and no such range is 0.05 eV wide. Within that stretch it comes nearest at 4.60 eV, where ε is 5.5 + 11i across c and −2.3 + 6.3i along c."]}, "run_times": {"this_property": ["r²SCAN single point with independent-particle optics (4 atoms, 10×10×10 k-mesh, 61 bands, k·p interpolation between the k-points): 47 s on 4 vCPUs (Intel Xeon)."]}}